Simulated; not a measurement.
{"formula": "CrSi2", "space_group": "P6_222", "property": "point defect", "of": {"defect": "Si vacancy"}, "method": {"name": "r²SCAN supercell at one k-point, searched from several starting structures in PBEsol, corrected for its size, and set against HSE06's band edges", "program": "VASP 6.6.1, with our DFT code for the band edges and the permittivity, and pydefect 0.10.1 for the correction", "known_error": "This sort of defect wasn't checked systematically, but donors' levels deeper than 0.1 eV were 0.4 eV from measured ones on average, and anion vacancies' 0.6 eV; formation energies were 0.5 eV off for Schottky and Frenkel pairs, nearly all in halides, and a like calculation of neutral oxygen vacancies was 0.8 eV off."}, "notes": ["Charges from +2 to −4 were calculated, in a supercell of 72 atoms whose images lie 9.9 Å apart. There, at one mean-value k-point, away from Γ, VASP relaxed ten defect structures with PBEsol, and then, with r²SCAN, the best at each charge that the defect held. A relaxation stops, often at its first step in the second functional, once it is predicted to gain under 4 meV more in the first or 8 meV in the second, and that gain is counted. One that runs out of steps may have up to 50 meV left. The size correction (after Kumagai and Oba) uses a static permittivity of 49 to 56 by axis.", "The remaining notes are on the crystal's structure and ground state.", "A real form can lie above another if it is made at high pressure or temperature. DFT can also misrank two forms, as r²SCAN puts rutile above anatase, and hcp Co above bcc.", "r²SCAN puts the magnetic metals Cr, Fe and Co too low in energy beside many of their compounds, so one that has been made can seem unstable, most of all where that element is among its competing phases.", "In an intermetallic compound, boride, carbide or silicide of a transition metal, the gap in r²SCAN can be too wide as well as too narrow."], "caution": "Some of these results are doubtful; see the notes after them.", "structure": {"cell": {"a": 4.365, "c": 6.314}, "sites": [["Cr", "3c", 0.5, 0, 0], ["Si", "6i", 0.1662, 0.3324, 0]], "relaxed_in": "r²SCAN", "starting_structure": "a measured one from the Crystallography Open Database"}, "values": {"host_band_gap_eV": 1.38, "stable_charges": [-3, -4], "further_charges_may_be_stable": true, "transition_levels": [{"charges": "-3/-4", "above_valence_band_eV": null, "below_conduction_band_eV": null}], "formation_energy_with_fermi_level_at_valence_band_top_eV": {"-3": null, "-4": 2.92}, "formation_energy_with_fermi_level_in_mid_gap_eV": 0.17, "growth_for_these_energies": {"favours_the_defect": "most", "chemical_potentials_from_elements_at_0_K_eV": {"Si": -0.28}, "in_equilibrium_with": ["solid Cr₅Si₃ (structure by analogy)"]}, "opposite_growth": {"chemical_potentials_from_elements_at_0_K_eV": {"Si": 0.0}, "in_equilibrium_with": ["elemental Si"], "adds_to_formation_energy_eV": 0.28}}, "ground_state": {"method": "r²SCAN", "program": "our DFT code", "energy_above_hull_meV_per_atom": 21, "magnetic_order": "none"}, "notes_on_the_results": {"notes": ["Aligned by the mean electrostatic potential, HSE06's valence-band top lies 0.40 eV below r²SCAN's, and its conduction-band bottom 0.38 eV above r²SCAN's, whose gap is 0.60 eV with the supercell's settings. Unless it is said below, a deep level stays put while those edges move, so its depth changes by that edge's shift.", "The level (−3/−4) isn't settled: at a charge of −3, its hole might trap itself in so polar a crystal, and no distortion that would trap it was calculated. It isn't known whether the defect can turn positive.", "At a charge of −4, its 5 nearest Cr (at first 2.45 to 2.52 Å away) move about 0.1 Å outwards, and its 5 nearest Si (at first 2.45 to 2.52 Å away) move about 0.2 Å inwards.", "These further numbers aren't settled. With a calculated band mass of 1.1 free-electron masses, a hydrogen-like model would bind the hole at a charge of −3 by roughly 0.079 eV.", "Whether a charge more positive than −3 is stable isn't known, since that turns on an energy that this method can't give.", "These numbers aren't settled, and are only for information. With the Fermi level at the valence-band top, the formation energy came out at 2.77 eV or less at a charge of 0, 2.78 eV or less at −1, 2.80 eV or less at −2 and 2.84 eV or less at −3. A bound isn't a run's energy, but that of the next charge with a weakly bound carrier added.", "With the Fermi level less than 0.65 eV below the conduction-band bottom its energy is below zero, so it would form until it had pushed the Fermi level back.", "The remaining notes are on the crystal's structure and ground state.", "The crystal lies 21 meV per atom above another structure of this formula, one from the Materials Project in space group I4/mmm."]}, "run_times": {"this_property": ["Our DFT code, r²SCAN single point (9 atoms, 108 k-points): 5 s on 4 vCPUs (AMD EPYC).", "Our DFT code, HSE06 single point with band energies (9 atoms, 180 k-points, bands at 2 k-points): 39 s on 16 vCPUs (AMD EPYC).", "Our DFT code, r²SCAN single point with band energies (9 atoms, 245 k-points, bands at 4 k-points): 5 s on 4 vCPUs (AMD EPYC).", "Our DFT code, r²SCAN DFPT Γ-point phonons, permittivity and Born charges with their ground state (9 atoms, 486 k-points, 486-point k-mesh for the density and further k-points of its own for the field's response): 30 s on 16 vCPUs (AMD EPYC).", "pydefect, finite-size charge corrections, 9 runs: 2 to 3 s each on 4 vCPUs (AMD EPYC), summing to 21 s.", "Its runs, timed or not, include those on the perfect crystal, and any on an element, but not those behind its hull of competing phases."]}}